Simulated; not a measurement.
{"formula": "Sr2CoIrO6", "space_group": "P-1", "property": "band gap", "method": {"name": "HSE06, without phonons or spin–orbit coupling", "program": "dft", "known_error": "In our tests on 44 magnetic insulators of 3d metals, HSE06 missed the measured gap, mostly an edge of absorption, by 0.7 eV on average, and was usually too wide."}, "notes": ["Whether the gap is direct is judged in the zone of the magnetic cell, which is twice as large as the crystal's primitive cell and folds its bands.", "Spin–orbit coupling, which is left out, may change this gap.", "An atomic sphere holds only a third to three quarters of a 4d or 5d ion's spin.", "The remaining notes are on the crystal's structure and ground state.", "The magnetic orders were compared without spin–orbit coupling, which is strong on Ir, and can change which is lowest.", "r²SCAN+U can choose the wrong magnetic order, or give one to a crystal that really has none.", "With a U, an order of the d orbitals can distort a crystal far more than it really does."], "caution": "Some of these results are doubtful; see the notes after them.", "values": {"band_gap_eV": 1.32, "gap_type": "indirect", "least_direct_gap_eV": 1.36, "band_gap_with_spin_orbit_eV": null, "sizes_of_the_largest_moments_within_atomic_spheres_μB": {"Co": 2.66, "Ir": 1.23, "O": 0.21}}, "structure": {"cell": {"a": 5.568, "b": 5.59, "c": 7.917, "alpha": 89.93, "beta": 89.9, "gamma": 89.52}, "sites": [["Sr", "2i", 0.0192, 0.5038, 0.7507], ["Sr", "2i", 0.4791, 0.003, 0.2489], ["Co", "1a", 0, 0, 0], ["Co", "1h", 0.5, 0.5, 0.5], ["Ir", "1b", 0, 0, 0.5], ["Ir", "1e", 0.5, 0.5, 0], ["O", "2i", 0.013, 0.9498, 0.2586], ["O", "2i", 0.213, 0.2684, 0.4776], ["O", "2i", 0.2341, 0.2823, 0.0214], ["O", "2i", 0.273, 0.788, 0.5311], ["O", "2i", 0.2808, 0.7651, 0.9687], ["O", "2i", 0.494, 0.5492, 0.2415]], "relaxed_in": "r²SCAN+U (U = 2.3 eV on Co)", "starting_structure": "a calculated one from the Alexandria database"}, "ground_state": {"method": "r²SCAN+U", "program": "dft", "energy_above_hull_meV_per_atom": 0, "band_gap_eV": 0.63, "band_gap_with_spin_orbit_eV": 0.48, "magnetic_order": "antiferromagnetic"}, "notes_on_the_results": {"notes": ["HSE06 can hold up moments and open a false gap in a compound of a 4d or 5d metal that is really a metal, as many ruthenates and molybdates are.", "HSE06 with spin–orbit coupling isn't set up here for magnets. The change that the coupling makes in r²SCAN+U would leave a gap of 1.17 eV, but what it does to this partly filled shell there needn't hold in HSE06.", "The remaining notes are on the crystal's structure and ground state.", "The crystal's relaxation began in space group P2_1/c with 20 atoms in the primitive cell, and didn't keep that symmetry.", "The ground state's band edges weren't searched for again with spin–orbit coupling, so its gap with that may be too wide."]}, "run_times": {"this_property": ["HSE06 single point (40 atoms, 16 k-points, spin-polarised): 92 s on 32 vCPUs (AMD EPYC)."]}}